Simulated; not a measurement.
{"formula": "ZnCrTi(PO4)3", "space_group": "R3c", "property": "electronic permittivity and Born charges", "method": {"name": "HSE06 perturbation theory, with the ions held, on the structure from r²SCAN+U (U = 1 eV on Cr and 1.4 eV on Ti), in its magnetic order", "program": "dft", "known_error": "In our tests of HSE06 on 15 magnetic insulators, beside four in which it gave no value or didn't finish, the electronic permittivity was typically 6% from the measured one, and no crystal's mean error was much over 10%, except in two compounds of Eu, whose values were 20 and 51% too high."}, "notes": ["The indices and the reflectance, at normal incidence, hold well below the gap and above the vibrations, and the polarisability is by Clausius and Mossotti's relation. A single permittivity is a mean over directions, and the single index and the reflectance follow from the mean electronic permittivity. The principal indices are listed lowest first, and the birefringence is their spread.", "Tensors have x along a and y in the plane of a and b, and a Born tensor is that of the atom at its site's listed position, with a row for each direction of the field. An element's sites are numbered in the structure's order.", "The structure's stability wasn't tested in HSE06.", "The remaining notes are on the crystal's structure and ground state.", "In our tests on oxides, the gap in r²SCAN with a U missed measured ones by 0.5 eV on average, and was about as often too wide as too narrow.", "r²SCAN+U can choose the wrong magnetic order, or give one to a crystal that really has none."], "caution": "The crystal's structure or ground state is in some doubt; see the notes after the results.", "values": {"electronic_permittivity": 3.24, "refractive_index": 1.8, "principal_refractive_indices": [1.794, 1.794, 1.813], "birefringence": 0.019, "reflectance_below_the_gap": 0.082, "electronic_polarisability_Å3_per_formula_unit": 21.9, "electronic_permittivity_tensor": [[3.22, 0, 0], [0, 3.22, 0], [0, 0, 3.29]], "born_charges_e": [{"site": "Zn", "mean": 2.58, "tensor": [[2.28, 0.13, 0], [-0.13, 2.28, 0], [0, 0, 3.18]]}, {"site": "Cr", "mean": 3.56, "tensor": [[3.48, 0.09, 0], [-0.09, 3.48, 0], [0, 0, 3.72]]}, {"site": "Ti", "mean": 5.5, "tensor": [[5.54, -0.22, 0], [0.22, 5.54, 0], [0, 0, 5.43]]}, {"site": "P", "mean": 4.32, "tensor": [[4.53, -0.25, 0.11], [-0.29, 4.64, -0.59], [0.76, -0.04, 3.79]]}, {"site": "O1", "mean": -2.2, "tensor": [[-1.59, 1.03, -0.94], [0.91, -2.67, 1.54], [-0.86, 1.34, -2.35]]}, {"site": "O2", "mean": -2.2, "tensor": [[-1.44, 0.79, 0.07], [0.97, -3.28, -0.35], [0.29, -0.63, -1.87]]}, {"site": "O3", "mean": -1.82, "tensor": [[-1.34, -0.55, 0.52], [-0.49, -2.01, 0.87], [0.58, 0.82, -2.1]]}, {"site": "O4", "mean": -1.98, "tensor": [[-1.39, -0.76, -0.04], [-0.87, -2.97, -0.04], [-0.24, -0.31, -1.58]]}]}, "structure": {"cell": {"a": 8.516, "c": 20.511}, "sites": [["Zn", "6a", 0, 0, 0.0003], ["Cr", "6a", 0, 0, 0.1399], ["Ti", "6a", 0, 0, 0.3549], ["P", "18b", 0.0003, 0.2936, 0.2476], ["O", "18b", 0.0051, 0.1925, 0.3093], ["O", "18b", 0.0209, 0.1835, 0.9232], ["O", "18b", 0.1412, 0.4685, 0.8537], ["O", "18b", 0.1668, 0.4852, 0.2417]], "relaxed_in": "r²SCAN+U (U = 1 eV on Cr and 1.4 eV on Ti)", "starting_structure": "a calculated one from the Materials Project"}, "ground_state": {"method": "r²SCAN+U", "program": "dft", "energy_above_hull_meV_per_atom": 8, "magnetic_order": "ferromagnetic", "kind_of_order_is_decided_in_this_method": false}, "notes_on_the_results": {"notes": ["The remaining notes are on the crystal's structure and ground state.", "The magnetic order is undecided, since the lowest states are too close to rank with confidence.", "The gap depends on the order: in r²SCAN+U and on the same k-points, another state, with opposed spins and no net moment, has a gap that is 0.08 eV wider."]}, "run_times": {"this_property": ["HSE06 single point (36 atoms, 16 k-points, spin-polarised): 2.0 min on 16 vCPUs (Intel Xeon).", "HSE06 DFPT permittivity and Born charges with their ground state (36 atoms, 16 k-points, further k-points of its own for the field's response, spin-polarised): 14 min on 32 vCPUs (Intel Xeon).", "Together these used 8.0 vCPU-hours."]}}